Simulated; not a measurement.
{"material": "amorphous SiO₂/largely crystalline HfO₂ with an oxide layer of 75% W and 25% Rb", "family": "dipole layers between amorphous silica and largely crystalline hafnia", "design": {"dopant": "W", "codopant": "Rb", "share": 25}, "added_cations_1e14_per_cm2": {"Rb": 1.81, "W": 5.44}, "method": "Learned potentials made this structure. NEP89 quenched the two films, and PET-MAD relaxed them, and then, with every mass set to 25 u, melted the middle of the stack at 5000 K, held it at 3200 K for 4.5 ps, cooled it to 1400 K in 9 ps and then to 100 K, and relaxed it. r²SCAN at 500 eV (PAW, Γ point, dipole correction) then relaxed it for up to 12 steps, towards 0.12 eV/Å. Atoms tagged 0 stayed where the potentials put them, and those tagged 2 moved as one body. The undoped stacks' and crystalline oxides' values were calculated beforehand in the DFT code, with the same PAW files. A threshold shift is the vacuum step of a blank, which is the same stack with a layer of HfO₂, less this stack's.", "check_against_measurements": "This method missed its check: for six elements, differences between mean shifts were 0.32 V off, where 0.25 was allowed and predicting no change gives 0.44. That supports a large change's direction, and not its size. The other quantities are unchecked. No measured shift was compared for Rb. No measured shift was compared for W.", "limits": "There is no silicon channel, gate metal or fixed charge, and the layer was put at the interface by hand. The potentials have no explicit long-range electrostatics. PET-MAD's energies favour large dipoles more than r²SCAN's do, so it probably exaggerates differences between layers. The slab's free faces can set its gap. The melt's height is fixed by an assumed volume for each oxide, which the added thickness mostly repeats.", "note": "This is one small glass. Its step scatters from glass to glass by 0.6 to 1.2 V, depending on the layer, so only the mean of many is a prediction. A state's shares are as the DFT code divides it among the atoms, and another division would give other shares.", "zero_of_the_shifts": "The blank only adds HfO₂ to HfO₂, which should shift nothing, yet its vacuum step lies 0.26 ± 0.05 V from that of the stack with no layer, for an unknown cause. So the zero of these shifts is unsure by about that much, and those from the blank were mostly more negative than the measured ones.", "threshold_shift_of_all_cells_V": {"mean": -0.943, "standard_error": 0.091, "cells": 125, "mean_from_the_stack_with_no_layer": -0.665}, "r2SCAN": {"vacuum_step_hafnia_less_silica_eV": 0.052, "slab_gap_eV": 2.688, "highest_filled_state_shares": {"O": 0.95, "Si": 0.0, "Hf": 0.05, "Rb": 0.0, "W": 0.0}, "lowest_empty_state_shares": {"O": 0.37, "Si": 0.0, "Hf": 0.02, "Rb": 0.0, "W": 0.61}, "threshold_shift_V": -1.466, "largest_force_left_eV_per_angstrom": 0.202, "dopants": {"Rb": {"effective_coordination_number": 4.84, "oxygen_bond_angstrom": 2.845, "share_of_its_oxygens_on_Si": 0.18, "share_of_its_oxygens_on_Hf": 0.09}, "W": {"effective_coordination_number": 4.46, "oxygen_bond_angstrom": 1.827, "share_of_its_oxygens_on_Si": 0.08, "share_of_its_oxygens_on_Hf": 0.5}}, "Si_O_Si_bridges": 47, "oxygens_on_one_Si": 2, "O_O_bonds": 0}, "structure_from_the_learned_potentials": {"cell_angstrom": [10.5, 10.5, 30.0], "elements": "O O O O O Si Si O Si Si Si O Si Si O O O Si O Si Si O O Si Si Si O O O O O Si O O O O O O O O Si O O O Si O O O O O O O O Si O O O Si Si O Si Si Si O Si O Si O O O O O Hf O O O Hf O Hf O O O O O O O Hf O O O Hf Hf O O O O Hf O O O O O O Hf Hf O Hf O Hf O O Hf O O Hf Hf O O Hf O Hf O Hf O Hf O Hf O O Hf O Hf O O Hf O O O O O O O Hf Hf O O O Rb O O O O O O O O W O W O O W O O Rb W O W O W O", "tags": "101011000000111100101101001100010011001110100001010111001011010010110110211222221212112212212221212111111112222111222112211211122212121221211211111111111111111111111111111", "positions_angstrom": [[9.826, 7.42, 10.51], [6.463, 9.793, 5.042], [8.297, 5.923, 12.04], [7.145, 3.904, 5.422], [5.569, 5.41, 12.074], [9.323, 0.787, 8.799], [5.062, 9.721, 5.88], [4.737, 3.018, 5.966], [2.286, 0.317, 5.959], [1.471, 7.931, 7.228], [6.609, 5.971, 8.315], [3.157, 4.156, 7.696], [2.062, 5.608, 11.575], [9.628, 5.898, 11.082], [1.198, 8.092, 8.797], [0.136, 9.527, 14.329], [5.326, 6.929, 7.94], [5.747, 4.28, 6.157], [2.503, 7.039, 12.158], [3.699, 2.698, 7.155], [0.255, 8.654, 9.962], [4.866, 3.209, 10.858], [3.79, 0.089, 5.323], [4.597, 4.137, 12.179], [8.681, 3.822, 5.99], [6.807, 9.943, 8.309], [9.862, 9.956, 9.585], [4.05, 8.447, 10.61], [4.597, 8.189, 5.77], [6.177, 4.528, 7.708], [0.676, 4.201, 8.334], [3.944, 2.223, 9.93], [8.748, 3.639, 7.61], [8.982, 10.395, 5.102], [0.467, 5.428, 11.89], [6.82, 5.949, 9.883], [1.889, 9.407, 6.671], [8.011, 6.479, 7.594], [9.751, 2.183, 9.525], [7.683, 0.73, 8.801], [2.146, 4.243, 8.954], [4.516, 2.015, 8.374], [5.023, 3.548, 13.596], [9.978, 0.842, 7.319], [9.97, 1.032, 5.703], [5.452, 10.163, 7.419], [8.366, 7.775, 5.28], [2.461, 2.893, 9.807], [2.732, 6.909, 6.976], [1.333, 9.103, 11.074], [0.962, 0.732, 5.095], [3.188, 9.594, 12.736], [3.71, 0.907, 10.846], [2.739, 8.528, 11.612], [9.45, 2.54, 5.343], [2.49, 1.681, 6.833], [6.45, 7.755, 11.767], [7.912, 9.303, 5.621], [5.602, 8.835, 10.923], [6.445, 9.058, 9.582], [9.066, 6.73, 6.334], [6.796, 6.213, 11.462], [4.341, 6.862, 6.631], [4.889, 5.607, 5.726], [4.193, 0.282, 12.278], [9.337, 5.275, 5.652], [9.738, 3.68, 8.873], [5.647, 10.14, 11.895], [0.046, 7.358, 6.664], [2.297, 5.514, 9.956], [9.304, 4.774, 9.973], [7.828, 9.237, 7.254], [9.688, 9.402, 23.418], [1.635, 5.86, 20.922], [4.27, 5.838, 21.412], [0.301, 0.652, 23.139], [7.02, 7.652, 24.509], [5.868, 2.402, 24.949], [4.429, 2.4, 23.429], [3.06, 9.393, 24.891], [9.474, 9.545, 21.281], [0.616, 5.902, 24.954], [8.675, 1.911, 16.846], [5.869, 5.905, 24.949], [4.294, 1.217, 13.552], [3.622, 4.368, 19.425], [7.021, 4.152, 24.514], [3.059, 5.897, 24.902], [2.897, 2.262, 18.178], [0.302, 4.15, 23.142], [9.686, 2.402, 23.421], [2.926, 7.506, 20.893], [3.023, 0.65, 22.944], [5.549, 4.15, 23.133], [3.06, 2.392, 24.907], [1.689, 2.027, 20.969], [9.687, 5.902, 23.417], [4.223, 2.673, 21.314], [0.617, 2.399, 24.958], [4.874, 1.291, 16.189], [6.985, 9.238, 20.807], [1.72, 9.332, 21.179], [3.87, 4.067, 16.624], [5.36, 4.272, 20.507], [0.339, 5.975, 19.359], [2.065, 0.249, 15.976], [3.482, 0.482, 17.55], [5.55, 7.648, 23.123], [4.432, 5.898, 23.428], [3.026, 7.638, 22.943], [8.308, 2.406, 24.886], [8.085, 7.485, 20.738], [6.964, 8.046, 18.419], [4.292, 9.148, 17.469], [1.769, 7.647, 24.528], [1.767, 4.147, 24.534], [8.276, 4.152, 22.93], [1.993, 10.45, 18.914], [3.203, 7.415, 17.636], [8.276, 0.656, 22.929], [7.017, 0.653, 24.512], [9.53, 5.948, 21.301], [2.93, 0.533, 20.753], [8.308, 9.403, 24.879], [2.404, 3.848, 20.929], [4.678, 6.41, 16.751], [0.388, 9.386, 19.686], [3.024, 4.14, 22.95], [0.618, 9.4, 24.956], [4.433, 9.398, 23.42], [9.352, 2.36, 21.297], [1.769, 0.648, 24.53], [1.871, 5.769, 17.665], [0.304, 7.653, 23.134], [8.485, 4.162, 20.695], [5.869, 9.402, 24.942], [8.308, 5.906, 24.881], [4.268, 9.278, 21.244], [8.278, 7.65, 22.927], [1.668, 7.764, 19.123], [6.988, 5.726, 20.679], [5.547, 0.652, 23.127], [8.207, 0.716, 20.813], [5.461, 9.211, 19.448], [7.163, 5.835, 16.712], [9.618, 7.72, 19.398], [9.614, 0.554, 19.295], [8.099, 9.456, 13.391], [4.284, 7.502, 19.382], [6.329, 3.559, 15.712], [7.159, 0.507, 18.887], [1.119, 3.366, 16.423], [9.226, 4.836, 18.984], [1.092, 3.947, 19.212], [6.611, 7.951, 15.182], [6.972, 1.358, 14.216], [0.856, 9.449, 15.89], [6.919, 2.897, 20.588], [5.524, 2.102, 14.723], [5.948, 4.254, 18.483], [4.509, 0.495, 19.35], [2.191, 3.846, 17.68], [3.018, 4.515, 12.271], [7.795, 9.768, 16.526], [9.298, 4.452, 15.687], [8.544, 0.424, 17.679], [9.246, 7.544, 16.216], [7.536, 7.699, 16.623], [10.256, 9.828, 17.326], [5.563, 4.795, 16.875], [1.89, 8.01, 16.1]]}, "structure_after_r2SCAN": {"cell_angstrom": [10.5, 10.5, 30.0], "elements": "O O O O O Si Si O Si Si Si O Si Si O O O Si O Si Si O O Si Si Si O O O O O Si O O O O O O O O Si O O O Si O O O O O O O O Si O O O Si Si O Si Si Si O Si O Si O O O O O Hf O O O Hf O Hf O O O O O O O Hf O O O Hf Hf O O O O Hf O O O O O O Hf Hf O Hf O Hf O O Hf O O Hf Hf O O Hf O Hf O Hf O Hf O Hf O O Hf O Hf O O Hf O O O O O O O Hf Hf O O O Rb O O O O O O O O W O W O O W O O Rb W O W O W O", "tags": "101011000000111100101101001100010011001110100001010111001011010010110110211222221212112212212221212111111112222111222112211211122212121221211211111111111111111111111111111", "positions_angstrom": [[9.878, 7.427, 10.536], [6.463, 9.793, 5.042], [8.328, 5.911, 12.027], [7.145, 3.904, 5.422], [5.587, 5.426, 12.059], [9.332, 0.785, 8.806], [5.062, 9.721, 5.88], [4.737, 3.018, 5.966], [2.286, 0.317, 5.959], [1.471, 7.931, 7.228], [6.609, 5.971, 8.315], [3.157, 4.156, 7.696], [2.104, 5.597, 11.592], [9.665, 5.896, 11.093], [1.208, 8.097, 8.792], [0.519, 9.244, 14.376], [5.326, 6.929, 7.94], [5.747, 4.28, 6.157], [2.512, 7.047, 12.15], [3.699, 2.698, 7.155], [0.295, 8.663, 9.978], [4.866, 3.21, 10.89], [3.79, 0.089, 5.323], [4.644, 4.132, 12.238], [8.681, 3.822, 5.99], [6.807, 9.943, 8.309], [9.885, 9.959, 9.592], [4.099, 8.425, 10.628], [4.597, 8.189, 5.77], [6.177, 4.528, 7.708], [0.676, 4.201, 8.334], [3.96, 2.221, 9.951], [8.748, 3.639, 7.61], [8.982, 10.395, 5.102], [0.505, 5.405, 11.879], [6.834, 5.95, 9.877], [1.889, 9.407, 6.671], [8.011, 6.479, 7.594], [9.754, 2.186, 9.526], [7.693, 0.727, 8.796], [2.151, 4.23, 8.962], [4.516, 2.015, 8.374], [5.129, 3.593, 13.657], [9.978, 0.842, 7.319], [9.97, 1.032, 5.703], [5.452, 10.163, 7.419], [8.366, 7.775, 5.28], [2.468, 2.877, 9.802], [2.732, 6.909, 6.976], [1.39, 9.127, 11.062], [0.962, 0.732, 5.095], [3.256, 9.6, 12.744], [3.75, 0.89, 10.84], [2.789, 8.539, 11.63], [9.45, 2.54, 5.343], [2.49, 1.681, 6.833], [6.524, 7.766, 11.76], [7.912, 9.303, 5.621], [5.646, 8.836, 10.942], [6.458, 9.053, 9.574], [9.066, 6.73, 6.334], [6.826, 6.216, 11.465], [4.341, 6.862, 6.631], [4.889, 5.607, 5.726], [4.255, 0.301, 12.295], [9.337, 5.275, 5.652], [9.74, 3.684, 8.877], [5.701, 10.152, 11.882], [0.046, 7.358, 6.664], [2.327, 5.493, 9.966], [9.324, 4.79, 9.965], [7.828, 9.237, 7.254], [10.449, 9.206, 23.568], [2.387, 5.708, 21.064], [5.027, 5.642, 21.53], [1.062, 0.456, 23.289], [7.781, 7.456, 24.659], [6.629, 2.206, 25.098], [5.19, 2.204, 23.579], [3.821, 9.198, 25.041], [10.095, 9.302, 21.444], [1.377, 5.706, 25.104], [9.228, 1.79, 17.089], [6.63, 5.709, 25.098], [4.37, 1.286, 13.517], [4.338, 4.25, 19.516], [7.781, 3.957, 24.664], [3.82, 5.701, 25.052], [3.672, 2.089, 18.443], [1.063, 3.954, 23.292], [10.446, 2.206, 23.571], [3.617, 7.354, 21.024], [3.784, 0.454, 23.094], [6.31, 3.954, 23.283], [3.821, 2.197, 25.057], [2.468, 1.893, 21.242], [10.448, 5.706, 23.567], [5.028, 2.583, 21.427], [1.378, 2.204, 25.108], [5.035, 1.203, 16.126], [7.605, 8.866, 20.757], [2.363, 9.117, 21.284], [4.463, 3.931, 16.772], [6.093, 4.13, 20.536], [1.029, 5.79, 19.542], [2.257, -0.183, 16.196], [3.724, 0.278, 17.599], [6.311, 7.452, 23.273], [5.192, 5.702, 23.578], [3.787, 7.442, 23.093], [9.068, 2.21, 25.036], [8.812, 7.295, 21.008], [7.301, 8.034, 18.036], [4.568, 8.999, 17.423], [2.529, 7.452, 24.678], [2.528, 3.951, 24.684], [9.037, 3.956, 23.08], [2.39, 10.411, 19.094], [3.678, 7.242, 17.692], [9.037, 0.46, 23.079], [7.778, 0.457, 24.662], [10.302, 5.7, 21.45], [3.531, 0.292, 20.893], [9.068, 9.207, 25.029], [3.19, 3.701, 21.108], [5.211, 6.303, 16.764], [0.907, 9.202, 19.824], [3.785, 3.944, 23.1], [1.378, 9.204, 25.106], [5.194, 9.202, 23.57], [10.073, 2.158, 21.441], [2.53, 0.452, 24.68], [2.445, 5.53, 17.847], [1.065, 7.457, 23.284], [9.235, 3.968, 20.826], [6.63, 9.206, 25.092], [9.069, 5.71, 25.031], [4.961, 9.098, 21.387], [9.039, 7.454, 23.077], [2.247, 7.612, 19.233], [7.742, 5.507, 20.824], [6.308, 0.456, 23.277], [8.79, 0.684, 20.965], [6.064, 9.038, 19.47], [7.715, 5.792, 16.418], [10.197, 7.476, 19.539], [10.088, 0.368, 19.465], [8.521, 9.632, 13.204], [4.858, 7.358, 19.413], [6.732, 3.425, 15.648], [7.642, 0.27, 18.977], [1.827, 3.023, 16.685], [9.941, 4.617, 19.104], [1.793, 3.732, 19.469], [7.172, 8.009, 14.958], [7.04, 1.242, 14.106], [1.056, 8.975, 15.992], [7.687, 2.642, 20.63], [5.685, 2.079, 14.72], [6.674, 4.308, 18.471], [4.955, 0.177, 19.38], [2.872, 3.614, 17.93], [3.058, 4.518, 12.31], [8.386, 9.749, 16.442], [10.0, 4.266, 16.142], [9.048, 0.243, 17.793], [9.846, 7.577, 16.143], [8.045, 7.659, 16.404], [10.669, 9.552, 17.584], [6.129, 4.731, 16.861], [2.23, 7.635, 16.173]]}, "run_times": ["melt and quench of 2 cells with the learned potential PET-MAD, 64 runs (171 atoms): 2,789 to 5,677 s each on 4 vCPUs (AMD EPYC, Intel Xeon).", "r²SCAN relaxation, 128 runs (171 atoms): 146 to 1,477 s each on 16 vCPUs (AMD EPYC, Intel Xeon).", "HSE06 single point, 4 runs (171 atoms): 483 to 1,180 s each on 16 vCPUs (AMD EPYC, Intel Xeon)."]}